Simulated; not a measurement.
{"formula": "Rh3In2Sn2", "space_group": "R-3m", "property": "optical response and colour of a metal", "method": {"name": "r²SCAN", "program": "dft", "known_error": "In our tests on 21 metals, its reflectance near 633 nm missed the measured one by 4 percentage points in the median, but by 19 to 28 in copper, TiN and AuAl₂, and in an earlier test by 38 in VN."}, "notes": ["The spectrum is that of independent particles, without local fields or spin–orbit coupling. The free electrons' damping isn't calculated, but taken as 0.1 eV. The transitions between bands are smeared by 0.1 eV, and their lifetimes, which would smooth peaks and dips, are left out.", "A reflectance is a flat surface's at normal incidence, and the colour is that of its mirror reflection in daylight. They and ε are means over polarisations. The film is free-standing and has that mean ε, and the sunlight is AM1.5G. The sphere is far smaller than the wavelength, and a value for a range is a mean over photon energy.", "The lowest plasmon is taken as the first energy at which ε₁ rises through zero with an ε₂ under 2, or under 5 if that zero is sharp. The strongest peak of energy loss can lie far higher. Over 8 eV ε₁ often grazes zero, so the plasmon can be many eV wide, and another zero could have counted. Its energy hasn't been tested against measurement."], "structure": {"cell": {"a": 4.5, "c": 22.052}, "sites": [["Rh", "3a", 0, 0, 0], ["Rh", "6c", 0, 0, 0.2572], ["In", "6c", 0, 0, 0.1312], ["Sn", "6c", 0, 0, 0.3812]], "relaxed_in": "r²SCAN", "starting_structure": "a calculated one from the Alexandria database"}, "values": {"unscreened_plasma_energy_of_free_electrons_eV": 3.96, "least_unscreened_plasma_energy_over_polarisations_eV": 2.85, "polarisation_of_plasmon_and_onset": "across c", "lowest_plasmon_eV": 15.57, "interband_onset_eV": null, "reflectance_percent": {"450 nm": 45, "550 nm": 46, "633 nm": 55, "650 nm": 56}, "permittivity_at_633_nm": {"ε1": -3.7, "ε2": 16}, "interband_ε2": {"0.5 eV": 31, "0.75 eV": 31, "1 eV": 31, "1.25 eV": 35, "1.5 eV": 26, "2 eV": 15, "3 eV": 11, "5 eV": 11}, "plasmonic_quality_−ε1/ε2_at_633_nm": 0.23, "colour_CIELAB": {"L*": 75, "a*": 5, "b*": 3, "C*": 6}, "sunlight_absorbed_by_an_opaque_piece_percent": 44, "daylight_through_a_10_nm_film_percent": 32, "width_of_hyperbolic_range_eV": 0.0, "absorption_of_a_small_sphere_in_water_um2_per_um3": {"400 to 700 nm": 18, "700 to 1350 nm": 5.0}, "mean_interband_ε2_from_800_to_2500_nm": 31}, "ground_state": {"method": "r²SCAN", "program": "dft", "energy_above_hull_meV_per_atom": 13, "magnetic_order": "none"}, "notes_on_the_results": {"notes": ["The free electrons' plasma energy is 3.96 eV (4.4 across c and 2.8 along c). The plasmon is given for light polarised across c, where the crystal conducts best. That polarisation's ε₁ first rises through zero at 1.02 eV, but with an ε₂ of 30 that is too damped to count as a plasmon. The lowest zero that is sharp, or has little loss, is the plasmon at 15.57 eV.", "Up to 8 eV, the mean ε₂ of the transitions between bands has a local peak of 12 at 4.8 eV. For light polarised across c, the ε₂ of the transitions between bands is already over 1 at 0.3 eV, the lowest energy that is looked at, so no onset is given. A clear window, in which it stays under 1 just above the plasmon, is looked for only where the plasmon lies under 5 eV.", "At 633 nm, depending on the polarisation, it reflects 54% across c and 58% along c, a contrast of 4 points.", "Between 0.5 and 5 eV, a small sphere of it in water absorbs with its most prominent peak at 4.00 eV, where its cross-section for each volume is 35 μm² per μm³ and ε is 2.1 + 8.6i. By 5 eV that cross-section has risen further, to 42. The sphere's plasmon needs ε₁ near −3.5 and a small ε₂.", "From 0.50 eV to 1.02 eV, ε₁ is negative for one polarisation and positive for another, and that is the widest of several such stretches. But to count as hyperbolic it has to be larger in size than ε₂ in both, and no such range is 0.05 eV wide. Within that stretch it comes nearest at 0.61 eV, where ε is −26 + 40i across c and 18 + 29i along c."]}, "run_times": {"this_property": ["r²SCAN single point with independent-particle optics (7 atoms, 500 k-points, 54 empty bands): 16 min on 4 vCPUs (AMD EPYC)."]}}